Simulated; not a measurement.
{"formula": "Cm2Cl3", "space_group": "C2/m", "property": "refractive index and optical absorption", "method": {"name": "r²SCAN+rVV10 by independent particles, moved to HSE06's gap, without excitons, local fields, phonons or spin–orbit coupling", "program": "dft", "known_error": "We have no test on magnets, and in our tests on 54 other crystals with direct gaps over 1.2 eV, it missed the refractive index measured below the gap by 3% on average."}, "notes": ["In a magnet one shift for all transitions is crude, and those within an ion's own shell, which colour many such crystals, are missing. If p, d or f levels of Cm form a band edge, spin–orbit coupling mixes them, which can brighten a weak or forbidden transition, though not one that parity forbids. r²SCAN+rVV10 misplaces the f levels of Cm, so the transitions from or to them are unreliable.", "The onsets share the error of HSE06's gap. We have no test on such magnets, and in our tests on four magnetic dioxides of actinides HSE06 missed the measured gap by 0.3 eV on average.", "Coordinates of k are in the reciprocal axes of the conventional cell.", "The remaining notes are on the crystal's structure and ground state.", "Nearly all the compounds of Cm from which the hull is built are copies of like elements' compounds, so a missing competing phase is likelier than usual.", "r²SCAN+rVV10 can choose the wrong magnetic order, or give one to a crystal that really has none."], "caution": "The crystal's structure or ground state is in some doubt; see the notes after the results.", "structure": {"cell": {"a": 15.283, "b": 3.907, "c": 10.201, "beta": 117.37}, "sites": [["Cm", "4i", 0.0889, 0, 0.4417], ["Cm", "4i", 0.3647, 0, 0.2074], ["Cl", "4i", 0.1582, 0, 0.0132], ["Cl", "4i", 0.2697, 0, 0.382], ["Cl", "4i", 0.4493, 0, 0.7771]], "relaxed_in": "r²SCAN+rVV10", "starting_structure": "a guess, made by putting other elements into another crystal's structure, with its cell estimated from like compounds, by learned potentials and a fit to DFT's volumes"}, "values": {"refractive_index_at_long_wavelengths": 2.74, "electronic_permittivity": 7.51, "refractive_index_at_589_nm": 2.43, "refractive_index_at_589_nm_by_polarisation": {"along b": 2.49, "at 45° from a": 2.25, "at 18° from c": 2.55}, "birefringence_at_long_wavelengths": 0.372, "birefringence_at_589_nm": 0.293, "abbe_number": null, "onset_of_direct_absorption_at_1_per_μm_eV": 1.31, "onset_above_band_gap_eV": 0.05, "onset_of_direct_absorption_at_10_per_μm_eV": 1.58, "direct_absorption_at_589_nm_per_μm": 26, "efficiency_of_an_ideal_solar_cell_0.5_μm_thick_by_direct_absorption_percent": 31.3}, "ground_state": {"method": "r²SCAN+rVV10", "program": "dft", "energy_above_hull_meV_per_atom": 40, "magnetic_order": "antiferromagnetic"}, "notes_on_the_results": {"notes": ["Every transition is moved up by 0.44 eV, which makes the least direct gap 1.31 eV, as in HSE06. The band gap in HSE06 is 1.26 eV, and without phonons nothing is absorbed between the two.", "The transition across r²SCAN+rVV10's least direct gap, at a point near k = (0, 0.43, 0), is weak: its Kane energy 2|p|²/m is 0.06 eV, as a mean over polarisations. No transition at that point up to 3.0 eV higher has a mean Kane energy of 1 eV.", "The polarisations' onsets lie close together: their spread, from where one reaches 1 per μm to where all do, is 0.01 eV.", "Up to 8 eV, the mean ε₂, smoothed by 0.1 eV, has peaks of 8.8 at 1.7 eV, 5.9 at 2.8 eV, 2.8 at 3.8 eV and 4.6 at 7.0 eV.", "Light of 589 nm lies above the direct gap, so the index there is the real part of a complex one, which we haven't tested and which can change fast with the wavelength. The mean index doesn't rise from 656 nm to 486, where it is 2.67 and 2.50, so it has no Abbe number.", "Sunlight (AM1.5G) offers 37.2 mA/cm² above the band gap of 1.26 eV, of which a film 500 nm thick on a mirror, with no reflection at its front, absorbs 35.3 by direct transitions. With only the radiative loss of a perfect absorber with that gap, a film's efficiency would be 31.3%.", "The remaining notes are on the crystal's structure and ground state.", "At its size, the gap in r²SCAN+rVV10 is typically 20 to 40% too narrow, by our tests, and can be under half the real one."]}, "run_times": {"this_property": ["HSE06 single point with band energies (10 atoms, 36 k-points, bands at 6 k-points, spin-polarised): 4.9 min on 16 vCPUs (AMD EPYC).", "PBEsol+U single point (10 atoms, 16 k-points, spin-polarised): 9 s on 4 vCPUs (AMD EPYC).", "HSE06 single point (10 atoms, 36 k-points, spin-polarised): 2.2 min on 16 vCPUs (Intel Xeon).", "r²SCAN+rVV10 single point with independent-particle optics, 2 runs (10 atoms, 144 k-points, spin-polarised): 1.9 min (1 k-point for the optics, 64 empty bands) and 10 min (97 empty bands, k·p interpolation between the k-points) on 16 vCPUs (Intel Xeon).", "Together these used 5.1 vCPU-hours."]}}